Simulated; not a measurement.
{"formula": "TaO(AsO4)", "space_group": "P4/n", "property": "spin–orbit splittings at the band edges", "method": {"name": "r²SCAN with spin–orbit coupling", "program": "dft", "known_error": "In our tests on 11 semiconductors with no atom heavier than tellurium, r²SCAN's split-off energies were typically 5% under the measured ones (in Carrier and Wei, arXiv:cond-mat/0403409), while its gaps are usually too narrow, and its spin splittings have had only one test against measurement (Sakano et al., arXiv:1205.3005)."}, "notes": ["The bands, and so the gap, were made self-consistent with spin–orbit coupling, with no atom moved.", "The crystal has an inversion, which with time reversal keeps every level twofold, so no band's spins are split.", "Coordinates of k are in the reciprocal axes of the conventional cell.", "The remaining notes are on the crystal's structure and ground state.", "In a wide-gap oxide of Ti, V, Nb, Ta, Mo or W, the gap in r²SCAN is typically 0 to 15% below the measured edge of absorption, by our tests."], "caution": "The crystal's structure or ground state is in some doubt; see the notes after the results.", "structure": {"origin_choice": 2, "cell": {"a": 6.61, "c": 3.969}, "sites": [["Ta", "2c", 0.25, 0.25, 0.2747], ["As", "2a", 0.25, 0.75, 0], ["O", "2c", 0.25, 0.25, 0.7348], ["O", "8g", 0.0458, 0.7004, 0.7638]], "relaxed_in": "r²SCAN", "starting_structure": "a calculated one from the Open Quantum Materials Database"}, "values": {"r²SCAN_gap_without_the_coupling_eV": 4.16, "r²SCAN_gap_with_the_coupling_eV": 4.13, "valence_top_at": "near k = (0.46, 0.04, 0.5)", "conduction_bottom_at": "Γ", "valence_spin_splitting_meV": 0, "valence_spin_splitting_coefficient_α_eV_Å": 0, "conduction_spin_splitting_meV": 0, "conduction_spin_splitting_coefficient_α_eV_Å": 0}, "ground_state": {"method": "r²SCAN", "program": "dft", "energy_above_hull_meV_per_atom": 15, "magnetic_order": "none"}, "notes_on_the_results": {"notes": ["Without the coupling, neither edge is a threefold level that lies clear of the other bands, so no split-off energy is given.", "The remaining notes are on the crystal's structure and ground state.", "The crystal lies 15 meV per atom above another structure of this formula, one from our own calculations in space group Cmc2_1."]}, "run_times": {"this_property": ["r²SCAN+SOC single point with band energies (14 atoms, 48 k-points, with a search for the band edges over many further k-points): 9 s on 16 vCPUs (AMD EPYC)."]}}